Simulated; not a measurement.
{"formula": "MgSb2F8", "space_group": "C2/m", "property": "Bader charges", "method": {"name": "r²SCAN+rVV10, with Bader's analysis of the density", "program": "our DFT code", "known_error": "In our tests on over 100 crystals, our DFT code's and VASP's mean charges of an element differed by 0.01 e in the median, and by about 0.3 e at most, in perchlorates, where our DFT code's match a calculation with all the electrons."}, "notes": ["A Bader charge is not an oxidation state: in a salt it's usually smaller, and in an alloy it also counts how the atoms share the space.", "Our own script averages the atoms' charges, and gives any maximum of the density on a bond between two like atoms of a non-metal or metalloid to those atoms.", "The values leave out spin–orbit coupling.", "The remaining notes are on the crystal's structure and ground state.", "The gap of a halide in r²SCAN+rVV10 is typically 25 to 35% too narrow, by our tests."], "structure": {"cell": {"a": 9.532, "b": 7.482, "c": 4.726, "beta": 108.58}, "sites": [["Mg", "2a", 0, 0, 0], ["Sb", "4i", 0.3019, 0, 0.5841], ["F", "4i", 0.1209, 0, 0.7491], ["F", "4i", 0.3842, 0, 0.2379], ["F", "8j", 0.1495, 0.1682, 0.2886]], "relaxed_in": "r²SCAN+rVV10", "starting_structure": "a calculated one from the Alexandria database"}, "values": {"mean_charges_e": {"Mg": 1.8, "Sb": 2.29, "F": -0.8}, "mean_basin_volumes_Å3": {"Mg": 4.7, "Sb": 16.7, "F": 15.2}}, "ground_state": {"method": "r²SCAN+rVV10", "program": "our DFT code", "energy_above_hull_meV_per_atom": 90, "magnetic_order": "none"}, "run_times": {"this_property": ["Our DFT code, r²SCAN+rVV10 single point with Bader charges (11 atoms, 252 k-points): 7 s on 16 vCPUs (AMD EPYC)."]}}